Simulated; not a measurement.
{"formula": "HoHP4O12", "space_group": "P2_1/c", "property": "refractive index and optical absorption", "method": {"name": "r²SCAN by independent particles, moved to HSE06's gap, without excitons, local fields, phonons or spin–orbit coupling", "program": "our DFT code", "known_error": "We have no test with 4f electrons held in the core, and in our tests on 54 other crystals with direct gaps over 1.2 eV, it missed the refractive index measured below the gap by 3% on average."}, "notes": ["The 4f electrons of Ho are held in the core, so every transition from or to them is missing, and the real crystal can absorb light below these onsets.", "The onsets share the error of HSE06's gap. In our tests on 19 crystals other than halides to which it gave over 6 eV, HSE06 missed the measured gap, mostly an edge of absorption, by 0.65 eV on average, and was usually too narrow.", "The remaining notes are on the crystal's structure and ground state.", "Ho is calculated as trivalent, with its 4f electrons held in the core, so their moment and levels are left out. Its PAW file is pslibrary's, regenerated with an added f projector that was set by agreement with VASP.", "The gap in r²SCAN is usually too narrow, but the 4f levels that are left out, above all Pr's and Tb's, can really lie inside a wide gap, and make the real one narrower still."], "values": {"refractive_index_at_long_wavelengths": 1.58, "electronic_permittivity": 2.5, "refractive_index_at_589_nm": 1.59, "refractive_index_at_589_nm_by_polarisation": {"along b": 1.58, "at 38° from a": 1.59, "at 27° from c": 1.6}, "birefringence_at_long_wavelengths": 0.012, "birefringence_at_589_nm": 0.013, "abbe_number": 82, "onset_of_direct_absorption_at_1_per_μm_eV": 8.4, "onset_above_band_gap_eV": 0.68, "onset_of_direct_absorption_at_10_per_μm_eV": 9.08, "direct_absorption_at_589_nm_per_μm": 0, "efficiency_of_an_ideal_solar_cell_0.5_μm_thick_by_direct_absorption_percent": 0.0}, "structure": {"cell": {"a": 13.639, "b": 7.121, "c": 9.607, "beta": 101.23}, "sites": [["Ho", "4e", 0.2303, 0.0564, 0.0604], ["H", "4e", 0.2893, 0.6373, 0.9444], ["P", "4e", 0.095, 0.1042, 0.713], ["P", "4e", 0.1125, 0.714, 0.7944], ["P", "4e", 0.3986, 0.152, 0.8106], ["P", "4e", 0.4009, 0.6782, 0.1254], ["O", "4e", 0.0143, 0.6776, 0.8564], ["O", "4e", 0.0825, 0.6174, 0.1862], ["O", "4e", 0.1162, 0.1408, 0.8687], ["O", "4e", 0.1354, 0.5502, 0.7098], ["O", "4e", 0.1642, 0.1735, 0.6233], ["O", "4e", 0.1913, 0.726, 0.4182], ["O", "4e", 0.3338, 0.6841, 0.6738], ["O", "4e", 0.3369, 0.0799, 0.9096], ["O", "4e", 0.3542, 0.5744, 0.9876], ["O", "4e", 0.3586, 0.2093, 0.1998], ["O", "4e", 0.4437, 0.5249, 0.2385], ["O", "4e", 0.4998, 0.7303, 0.5937]], "relaxed_in": "r²SCAN", "starting_structure": "a measured one from the Crystallography Open Database"}, "ground_state": {"method": "r²SCAN", "program": "our DFT code", "energy_above_hull_meV_per_atom": 0, "magnetic_order_without_4f_moments": "none"}, "notes_on_the_results": {"notes": ["Every transition is moved up by 1.20 eV, which makes the least direct gap 7.74 eV, as in HSE06. That is also its band gap, to within 0.02 eV.", "The transition across r²SCAN's least direct gap, at Γ, is weak: its Kane energy 2|p|²/m is 0.02 eV, as a mean over polarisations. That is summed over the 2 transitions within about 0.03 eV of the lowest. The first transition at that point whose mean Kane energy is 1 eV or more lies 1.25 eV higher.", "Direct absorption that is under 1 per μm, but can still matter in a thick piece, begins at the least direct gap of 7.74 eV.", "Some polarisation reaches 1 per μm at 8.32 eV, and at 8.63 eV all of them do, a spread of 0.30 eV. The first polarisation lies along b and the last nearly perpendicular to the bc plane, 90° apart.", "Up to 15 eV, the mean ε₂, smoothed by 0.1 eV, has a peak of 3.1 at 11.7 eV."]}, "run_times": {"this_property": ["Our DFT code, HSE06 single point with band energies (72 atoms, 9 k-points, bands at 9 k-points): 12 min on 32 vCPUs (AMD EPYC).", "Our DFT code, r²SCAN single point with independent-particle optics (72 atoms, 18 k-points, 456 bands, k·p interpolation between the k-points): 86 s on 16 vCPUs (AMD EPYC).", "Our DFT code, r²SCAN single point with independent-particle optics (72 atoms, 18 k-points, 1 k-point for the optics, 171 empty bands): 50 s on 16 vCPUs (AMD EPYC).", "Together these used 7.0 vCPU-hours."]}}